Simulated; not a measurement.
{"formula": "Y4TeSe5", "space_group": "C2/m", "property": "electric field gradients and quadrupole couplings", "method": {"name": "r²SCAN+rVV10", "program": "dft", "known_error": "In our tests on 74 crystals, 83 quadrupole couplings of various elements lay typically 10% from the measured ones, and within 25% four times in five, though small ones can be far off."}, "notes": ["The gradients are for atoms at rest. Vzz is the tensor's principal value of largest size. A site's number counts its element's sites in the structure's order.", "Spin–orbit coupling is left out, which can move the gradients at and beside Te. In our tests it moved some heavy elements' by next to nothing, and Bi's in Bi₂Se₃ by over half."], "caution": "Some of these results are doubtful; see the notes after them.", "structure": {"cell": {"a": 17.899, "b": 4.146, "c": 8.46, "beta": 107.97}, "sites": [["Y", "4i", 0.1863, 0, 0.1313], ["Y", "4i", 0.4922, 0, 0.7244], ["Te", "2a", 0, 0, 0], ["Se", "2c", 0, 0, 0.5], ["Se", "4i", 0.3324, 0, 0.66], ["Se", "4i", 0.341, 0, 0.1259]], "relaxed_in": "r²SCAN+rVV10", "starting_structure": "a calculated one from the Alexandria database"}, "values": {"sites": {"Y1": {"Vzz_1e21_V_per_m2": 6.33, "asymmetry": 0.04}, "Y2": {"Vzz_1e21_V_per_m2": -7.69, "asymmetry": 0.01}, "Te": {"Vzz_1e21_V_per_m2": -6.75, "asymmetry": 0.97}, "Se1": {"Vzz_1e21_V_per_m2": -11.3, "asymmetry": 0.13, "Vzz_axis": "at 89° to its shortest bond (to Y)"}, "Se2": {"Vzz_1e21_V_per_m2": 1.24, "asymmetry": 0.6, "Vzz_axis": "at 44° to its shortest bond (to Y)"}, "Se3": {"Vzz_1e21_V_per_m2": -1.63, "asymmetry": 0.44, "Vzz_axis": "along c"}}}, "ground_state": {"method": "r²SCAN+rVV10", "program": "dft", "energy_above_hull_meV_per_atom": 97, "magnetic_order": "none"}, "notes_on_the_results": {"notes": ["By Löwdin's projections, Se1's p orbital along the axis of Vzz holds 1.68 electrons, and the two across it 1.54 each on average; Se2's p orbital along the axis of Vzz holds 1.58 electrons, and the two across it 1.58 each on average; Se3's p orbital along the axis of Vzz holds 1.62 electrons, and the two across it 1.59 each on average. These counts move charge from anions to cations, so they compare only between sites with like neighbours, and to about 0.03 electron. In our tests an imbalance of under 0.2 electron followed the gradient poorly.", "Where the asymmetry is near 1, Vzz's sign and axis say little.", "The remaining notes are on the crystal's structure and ground state.", "In r²SCAN+rVV10, a gap as narrow as this crystal's is often half the real one, or less."]}, "run_times": {"this_property": ["r²SCAN+rVV10 single point with electric field gradients (10 atoms, 160 k-points): 11 s on 16 vCPUs (AMD EPYC).", "r²SCAN+rVV10 single point (10 atoms, 160 k-points): 15 s on 16 vCPUs (AMD EPYC).", "Together these used 6.9 vCPU-minutes."]}}